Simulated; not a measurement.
{"formula": "OsP2", "space_group": "Pnnm", "property": "the gap and the moments in a hybrid functional", "method": {"name": "a hybrid functional, starting from the crystal as relaxed in r²SCAN", "program": "dft", "settings": {"hybrid": "PBE0"}, "run_in": "PBE0", "as_run": ["The DFT code calculated the crystal as relaxed in r²SCAN, with no atom moved, in PBE0, which has 25% exact exchange at every range, with the rest of exchange and correlation from PBE."], "in_general": "Bands and any moments are made self-consistent in the hybrid from the ground state's magnetic order, with atoms held and without spin–orbit coupling. The less a crystal screens, the more exact exchange it needs. In our tests against 125 nonmagnetic solids' measured gaps, HSE06 was mostly nearer where PBE0 gave under 5 eV, which averaged 0.5 too wide. PBE0 was nearer above. Beyond 6.5 eV both fell short. The DFT code gives the levels and the moments, and our own scripts find the band edges among them."}, "notes": ["The DFT code calculated the crystal as relaxed in r²SCAN, with no atom moved, in PBE0, which has 25% exact exchange at every range, with the rest of exchange and correlation from PBE."], "values": {"band_gap_by_PBE0_in_eV": 2.06}, "structure": {"cell": {"a": 5.101, "b": 5.909, "c": 2.943}, "sites": [["Os", "2a", 0, 0, 0], ["P", "4g", 0.1633, 0.3729, 0]], "relaxed_in": "r²SCAN", "starting_structure": "a measured one from the Crystallography Open Database"}, "notes_on_the_results": {"notes": ["Band gap (PBE0): 2.06 eV, indirect, from a point near k = (0, 0.37, 0.19) to a point near k = (0, 0, 0.15). The least direct gap is 2.48 eV, at a point near k = (0, 0.23, 0.19). r²SCAN's own gap is 0.90 eV, and its least direct gap is 1.20 eV. Here k is in the reciprocal axes of the conventional cell."]}, "run_times": {"this_calculation": ["PBE0 single point (6 atoms, 250 k-points): 16 s on 16 vCPUs (Intel Xeon).", "PBE0 single point with band energies (6 atoms, 250 k-points, bands at 11 k-points): 22 s on 16 vCPUs (Intel Xeon).", "Together these used 10 vCPU-minutes."]}}